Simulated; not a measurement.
{"property": "XPS core-level shifts at a defect", "host": "monoclinic HfO₂", "formula": "HfO2", "space_group": "P2_1/c", "defect": "an interstitial F next to an interstitial F", "symbol": "F_i–F_i(-2)", "charge": -2, "series": ["Core-level shifts of F in monoclinic HfO₂", "Core-level shifts of the host's atoms around an interstitial guest next to an interstitial F in monoclinic HfO₂"], "method": "Every value is calculated by DFT, and not measured, in the plane-wave PAW program VASP 6.6.1. The cell has 144 sites, on a lattice from r²SCAN in our DFT code, with one mean-value k-point, a cutoff of 410 eV and the PAW files F, Hf_sv_GW and O. The start is the lowest state of this charge in an earlier search of many sites, shapes and spins, in r²SCAN and HSE06. Its relaxation is in the meta-GGA r²SCAN, as a closed shell. That state's bonds, charges and core levels are used to choose at most three atoms, within 5.5 Å of the defect. On that structure, r²SCAN, the screened hybrid HSE06 and the GGA PBEsol give each one's binding energy as the difference of two total energies (ΔSCF), without and with a whole core hole. Its electron leaves the cell, the valence electrons relax, and the atoms and the other core electrons are held. The hole has no spin, and there is no spin–orbit coupling. Such an energy holds a constant of the PAW file, so only its shift is given, from a reference in the same supercell. Our own code aligns each cell with the perfect one by its far atoms' core levels, and takes out the potential of a charged defect's images, as Kumagai and Oba's point charges (Phys. Rev. B 89, 195205) in the crystal's calculated static permittivity. Bader charges are from critic2, with the smooth valence density summed in the whole density's basins, so they can differ from all-electron ones. The warm-ups start from neutral atoms' density, which in a charged cell draws a harmless warning from VASP's mixer (BRMIX).", "definitions": "A positive shift is to a higher binding energy. It's that between two peaks of one sample, with one Fermi level, in the limit of few defects. A defect that moves the Fermi level also moves all the peaks together, which isn't counted. A charged defect's own potential is counted, with no screening by free carriers or by a nearby defect of the other sign. The initial-state part is from the Kohn–Sham core level in the ground state, and the screening part is the rest, which is negative where the electrons screen the hole better than at the reference. The final state is the one that an SCF with a closed shell reached, and there are no satellites, widths or intensities. Few atoms lie beside a dilute defect, so a shift doesn't show that its peak could be seen. A small v is a vacancy.", "lab_check": "This method missed its lab check, whose mark was a mean miss of 25%. On 36 shifts of a host's atom with one or two known bonds changed, r²SCAN's mean miss was 0.63 eV, or 56% of the measured shifts' mean size (59% in HSE06 and 52% in PBEsol). Of the 34 that were measured at 0.3 eV or more, it gave 33 the right sign and 1 almost no shift, but it gave the smaller shift of Si–H in silicon the wrong sign. All are lines of O, C, Si, Ge or As, so no metal's line was checked, and none was measured at a lone defect in a bulk crystal. They are of the same bond at a surface, at an interface or in a film, where its strain, screening and charge differ. Our shift was too large in 13 of the 14 where our defect was charged (mostly O–H), and too small in 15 of the 22 where it was neutral. On 6 shifts between two forms of a guest, mostly in heavily doped or implanted samples, r²SCAN's mean miss was 2.55 eV (89%), with every sign right. Most of that miss is from two shifts in SiO₂ between forms of opposite charge, which it made about 2.5 times too large.", "known_error": "In our tests in r²SCAN, a cell about twice as large moved 35 shifts at 16 charged defects by a mean 0.02 eV (1.5% of their mean size) and at most 0.08, and 12 shifts at 6 neutral ones by a mean 0.04 eV (6%) and at most 0.15, at a deep defect in silicon. A cutoff of 600 eV with harder PAW files for the light elements moved 20 shifts by a mean 0.01 eV (0.7%). Like atoms' core levels in the perfect cells differ by up to 0.04 eV, and mostly by under 0.01, so a shift of under 0.1 eV means little. Searching 61 defects again, with three times the random moves, found a lower state at 7 of their 183 stable charges (4%).", "notes": ["A list of an atom's neighbours stops at twelve or fourteen, and may skip mere contacts, so more atoms can lie within its range of lengths.", "In our tests on a few gas molecules, this PAW file for Hf, with its frozen core, made Hf 4f shifts from the HfO₂ molecule's line about 0.3 eV (19%) larger than all-electron ΔSCF's in PySCF."], "lines": [{"line": "F 1s", "atom": "F1", "which": "the defect's own F", "neighbours_in_r²SCAN": "3 Hf at 2.14 to 2.47 Å and 6 O at 2.25 to 2.60 Å", "Bader_charge_in_r²SCAN_e": -0.8, "against": "the line of F_O(+1) in the same crystal", "shift_eV": {"r²SCAN": -2.27, "HSE06": -2.32, "PBEsol": -2.16}, "agreement_between_methods": "The three methods agree on the sign. They span 0.16 eV, or 7% of their mean size.", "parts_in_r²SCAN_eV": {"initial_state": -2.1, "screening": -0.17}, "alignment_and_images_included_in_r²SCAN_eV": -0.42, "reference_sites_in_r²SCAN": [{"neighbours": "3 Hf at 2.15 to 2.28 Å and 6 O at 2.48 to 2.77 Å", "Bader_charge_e": -0.79}]}, {"line": "Hf 4f", "atom": "Hf3", "which": "the Hf whose bonds the defect changes most, or one of several such, which is on or near a site of its own, 2.1 Å from the nearest part of the defect", "neighbours_in_r²SCAN": "7 O at 2.05 to 2.30 Å and 1 F at 2.14 Å", "Bader_charge_in_r²SCAN_e": 2.66, "against": "the line of Hf in the perfect crystal", "shift_eV": {"r²SCAN": -0.38, "HSE06": -0.39, "PBEsol": -0.38}, "agreement_between_methods": "The three methods agree on the sign. They span 0.01 eV, or 3% of their mean size.", "parts_in_r²SCAN_eV": {"initial_state": -0.36, "screening": -0.02}, "alignment_and_images_included_in_r²SCAN_eV": -0.23, "reference_sites_in_r²SCAN": [{"neighbours": "7 O at 2.04 to 2.25 Å", "Bader_charge_e": 2.65}]}, {"line": "O 1s", "atom": "O5", "which": "of the O at and around the defect, the one with the largest initial-state shift, which is on or near a site of its own, 2.3 Å from the nearest part of the defect", "neighbours_in_r²SCAN": "3 Hf at 2.06 to 2.12 Å, 1 F at 2.25 Å and 2 O at 2.46 to 2.67 Å", "Bader_charge_in_r²SCAN_e": -1.27, "against": "the line of O on the same kind of site in the perfect crystal", "shift_eV": {"r²SCAN": -0.71, "HSE06": -0.71, "PBEsol": -0.67}, "shift_from_the_mean_line_of_all_its_sites_eV": {"r²SCAN": -0.96, "HSE06": -0.97, "PBEsol": -0.91}, "agreement_between_methods": "The three methods agree on the sign. They span 0.04 eV, or 6% of their mean size.", "parts_in_r²SCAN_eV": {"initial_state": -0.69, "screening": -0.02}, "alignment_and_images_included_in_r²SCAN_eV": -0.2, "reference_sites_in_r²SCAN": [{"share": 0.5, "neighbours": "4 Hf at 2.14 to 2.25 Å", "Bader_charge_e": -1.35, "shift_from_the_mean_eV": 0.24}, {"is_this_atom's": true, "share": 0.5, "neighbours": "3 Hf at 2.04 to 2.14 Å", "Bader_charge_e": -1.29, "shift_from_the_mean_eV": -0.24}]}], "structure_in_r²SCAN": {"shape": "One F lies between the sites, with 3 Hf at 2.14 to 2.47 Å and 6 O at 2.25 to 2.60 Å. One F lies between the sites, with 3 Hf at 2.15 to 2.47 Å and 6 O at 2.25 to 2.60 Å. Those two atoms are 6.84 Å apart.", "largest_force_eV_per_Å": 0.02, "triplet_above_the_closed_shell_at_this_structure_and_k_point_eV": 4.71, "nearest_and_most_shifted_atoms": {"columns": "atom, x, y and z (Å from the defect's middle), Bader charge (e), and initial-state shift (eV; F 1s, Hf 4f and O 1s) from its own site in the perfect crystal, or for one of the defect's own atoms from its reference", "rows": ["F1 1.927 -2.786 -0.452 -0.80 -2.10", "F2 -1.927 2.787 0.452 -0.80 -2.10", "Hf3 0.945 -2.785 1.454 +2.66 -0.36", "Hf4 -0.943 2.785 -1.454 +2.66 -0.36", "O5 -2.788 3.907 2.209 -1.27 -0.69", "O6 2.789 -3.907 -2.208 -1.27 -0.68", "Hf7 -1.399 4.901 1.049 +2.66 -0.12", "Hf8 1.401 -4.902 -1.048 +2.66 -0.12", "O9 -1.935 4.576 -1.047 -1.29 -0.52", "O10 1.938 -4.577 1.047 -1.29 -0.52", "O11 0.149 -1.289 0.129 -1.34 -0.58", "O12 -0.148 1.289 -0.128 -1.34 -0.58", "O13 -3.173 0.733 0.874 -1.29 -0.53", "O14 3.175 -0.734 -0.874 -1.29 -0.53", "Hf15 -4.117 2.431 1.544 +2.66 -0.06", "Hf16 4.120 -2.432 -1.543 +2.66 -0.06"]}, "references": {"F_O(+1)": "One F lies on a 3-fold site of O, with 3 Hf at 2.15 to 2.28 Å and 6 O at 2.48 to 2.77 Å. The site of O that holds F is of kind 2 of 2, which has 3 Hf at 2.04 to 2.14 Å in the perfect crystal."}, "primitive_cell_Å": ["5.1136 0.0000 -0.0068", "0.0000 5.1816 0.0000", "-0.8647 0.0000 5.2237"], "supercell_matrix": [[-1, 2, -1], [1, 2, 1], [2, -1, -1]], "nearest_image_Å": 12.4}, "run_times": ["r²SCAN relaxation in VASP, with core levels and a triplet's single point (146 atoms): 1,096 s on 16 vCPUs (AMD EPYC).", "r²SCAN relaxation of the perfect cell in VASP, with core levels and Bader charges (144 atoms): 341 s on 16 vCPUs (AMD EPYC).", "r²SCAN relaxation in VASP, with core levels, a triplet's single point and Bader charges (144 atoms): 707 s on 16 vCPUs (AMD EPYC).", "r²SCAN single point in VASP, and its Bader charges in critic2, 3 runs (144 to 146 atoms): 183 to 326 s each on 16 vCPUs (AMD EPYC, Intel Xeon).", "r²SCAN single points without a core hole and with each, in VASP, from a semilocal warm-up, 4 runs (144 to 146 atoms): 580 to 891 s each on 16 vCPUs (AMD EPYC, Intel Xeon).", "HSE06 single point without a core hole, in VASP, from a semilocal warm-up, 3 runs (144 to 146 atoms): 1,096 to 1,950 s each on 16 vCPUs (AMD EPYC, Intel Xeon).", "HSE06 single point with a core hole, in VASP, from a semilocal warm-up, 7 runs (144 to 146 atoms): 1,254 to 2,244 s each on 16 vCPUs (AMD EPYC, Intel Xeon).", "PBEsol single points without a core hole and with each, in VASP, from a semilocal warm-up, 4 runs (144 to 146 atoms): 345 to 549 s each on 16 vCPUs (AMD EPYC).", "PBEsol single point without a core hole, in VASP, from a semilocal warm-up (144 atoms): 222 s on 16 vCPUs (AMD EPYC)."]}